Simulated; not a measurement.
{"formula": "Sr2ZnIn", "space_group": "Fm-3m", "property": "orbital make-up of the electronic states", "method": {"name": "r²SCAN, with Löwdin's projections of the states", "program": "our DFT code", "known_error": "In our tests on 61 crystals, our DFT code and VASP agreed within 0.05 eV on a centre and 1 point on a share nine times in ten, but another choice of orbitals often changes a share by 10 to 60% of itself, and typically moves a centre by 0.1 eV, or by 0.3 for an early metal's d and 0.7 for a metal's p."}, "notes": ["Our DFT code projects the states on free atoms' orbitals, made orthogonal by Löwdin's method, and our own script averages over energy, so counts and shares are approximate.", "A shell's centre is the mean energy of the middle 80% of its filled states, over all its element's atoms, and its marks are the means around their 10% and 90% points. Its count includes its share of the bonds, so a formally empty shell has one too.", "In our tests against measurement (in arXiv:1505.05245 and arXiv:2007.11150), r²SCAN put the d states of Zn and Cd 1.6 to 3.2 eV too high.", "Energies are from the Fermi level, and states are counted down to −17 eV. A shell may have gaps between its marks, so its centre is a mean and needn't be a level. Weight in a distant band can pull a mark far out, and the centre too.", "Densities of states are of both spins, and are converged to about 5%, except beside narrow peaks and in dips. Those at the Fermi level are averaged over about 0.1 eV, so beside a steep edge they take in its tail.", "The rest of the states lies in shells that aren't named, such as most elements' outer s, or in no orbital, as between the atoms. Most metals' empty p shells aren't projected on, so their neighbours' counts and shares take in part of that weight.", "The empty d shell of Sr is projected on for the shares, and not for the counts.", "The d shell of Sr is wide enough to take in part of the neighbours' states, so its weight at the Fermi level can be too high.", "These states are calculated without spin–orbit coupling, which would split In 5p."], "structure": {"cell": {"a": 7.975}, "sites": [["Sr", "8c", 0.25, 0.25, 0.25], ["Zn", "4a", 0, 0, 0], ["In", "4b", 0.5, 0.5, 0.5]], "relaxed_in": "r²SCAN", "starting_structure": "a calculated one from the Alexandria database"}, "values": {"filled_shells": {"Zn 3d": {"electrons_per_atom": 10.0, "centre_eV": -7.11, "lower_mark_eV": -7.1, "upper_mark_eV": -7.1}, "In 5s": {"electrons_per_atom": 1.6, "centre_eV": -5.09, "lower_mark_eV": -5.9, "upper_mark_eV": -3.3}, "In 5p": {"electrons_per_atom": 3.4, "centre_eV": -0.9, "lower_mark_eV": -2.8, "upper_mark_eV": -0.2}}, "states_at_the_fermi_level_per_eV_per_atom": 0.75, "mean_states_per_eV_per_atom_in_ranges_from_the_fermi_level": {"−1.5 to 0 eV": 0.72, "−0.3 to 0 eV": 0.7, "0 to 0.3 eV": 0.6, "0 to 1.5 eV": 0.48}, "shares_at_the_fermi_level_percent": {"In 5p": 47, "Sr 4d": 40, "In 5s": 1, "the rest": 12}, "states_at_the_fermi_level_per_eV_per_atom_of_its_element": {"Sr 4d": 0.59, "Zn 3d": 0.008, "In 5s": 0.025, "In 5p": 1.41}}, "ground_state": {"method": "r²SCAN", "program": "our DFT code", "energy_above_hull_meV_per_atom": 40, "magnetic_order": "none"}, "notes_on_the_results": {"notes": ["Within 1.5 eV of the Fermi level the density of states, per eV and atom and averaged over about 0.1 eV, is highest (1.14) at −0.85 eV. It stays above half of that from −1.13 to +0.18 eV. Within 1.5 eV of the Fermi level it is lowest (0.19) at +0.50 eV."]}, "run_times": {"this_property": ["Our DFT code, r²SCAN single point with density of states, 2 runs (4 atoms, 8×8×8 k-mesh, 14×14×14 k-mesh for the density of states): 14 s each on 4 vCPUs (AMD EPYC).", "Of these, the runs added for the analysis of the shells (methods run: r²SCAN) used 56 vCPU-seconds.", "Of these, the runs added for the analysis of the Fermi level (methods run: r²SCAN) used 56 vCPU-seconds.", "A calculation may also rest on runs that weren't added for it."]}}